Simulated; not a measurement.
{"formula": "Co8Rh2Pt", "space_group": "C2/m", "property": "magnetocrystalline anisotropy and orbital moments", "method": {"name": "r²SCAN with spin–orbit coupling, in the projected form, by second variation, summed by tetrahedra, without the spins' canting", "program": "dft", "known_error": "On 20 ferromagnetic metals in our tests, given their measured structures and orders, it had the measured easy direction for 16 and the anisotropy constant within a factor of two for 10, but another order can reverse its sign. r²SCAN has no unique form for spins that can tilt. On 60 random magnets with small cells, in the DFT code but with smearing, older PAW data and coarser k-meshes, the spin–orbit part in its multicollinear form, which we trust less, differed from the projected form's by a median of 21%, and had the other sign for 6."}, "notes": ["The anisotropy field is 2K/M, the magnetic hardness is √(K/μ₀M²), and the bound on the energy product is for a coercivity as large as that field.", "With so heavy an element, second variation can be a third off a self-consistent result.", "The anisotropy is for 0 K, and includes the dipolar energy. We haven't tested the orbital moments against measurements.", "An element's sites are numbered as they come in the structure.", "The remaining notes are on the crystal's structure and ground state.", "r²SCAN puts the magnetic metals Cr, Fe and Co too low in energy beside many of their compounds, so one that has been made can seem unstable, most of all where that element is among its competing phases.", "The magnetic orders were compared without spin–orbit coupling, which is strong on Rh, and can change which is lowest.", "r²SCAN can give a metal moments that are too large, or that the real one lacks, and can choose the wrong order."], "values": {"anisotropy_constant_MJ_per_m3": 0.61, "anisotropy_energy_meV_per_magnetic_atom": 0.063, "easy_axis": "[0.62 0 1]", "hard_axis": "[−0.24 0 1]", "direction_is_clear_of_the_k_point_error": true, "anisotropy_field_T": 0.98, "magnetic_hardness_parameter": 0.56, "bound_on_the_energy_product_kJ_per_m3": 487, "spin_magnetisation_T": 1.56, "orbital_moments_μB": {"spins along [0.62 0 1]": {"Co1": 0.077, "Co2": 0.08, "Co3": 0.08, "Co4": 0.069, "Rh": 0.055, "Pt": 0.106}, "spins along b": {"Co1": 0.074, "Co2": 0.078, "Co3": 0.079, "Co4": 0.078, "Rh": 0.059, "Pt": 0.108}}}, "structure": {"cell": {"a": 13.078, "b": 3.637, "c": 5.792, "beta": 106.04}, "sites": [["Co", "4i", 0.0875, 0, 0.4586], ["Co", "4i", 0.1818, 0, 0.9093], ["Co", "4i", 0.3614, 0, 0.8203], ["Co", "4i", 0.4566, 0, 0.282], ["Rh", "4i", 0.2749, 0, 0.3568], ["Pt", "2a", 0, 0, 0]], "relaxed_in": "r²SCAN", "starting_structure": "a calculated one from the Alexandria database"}, "ground_state": {"method": "r²SCAN", "program": "dft", "energy_above_hull_meV_per_atom": 41, "magnetic_order": "ferromagnetic"}, "notes_on_the_results": {"notes": ["Spin–orbit coupling is added to the collinear state by second variation. In r²SCAN the spin moments within atomic spheres are Co1 2.06, Co2 2.09, Co3 2.09, Co4 2.06, Rh 0.88, Pt 0.39 μB. The magnetic atoms are taken to be those of Co1, Co2, Co3 and Co4.", "The easiest direction is [0.62 0 1]. Spins along b cost 0.063 meV per magnetic atom more, and along [−0.24 0 1], the hardest, 0.079. The barrier between the first two is K = 0.61 MJ/m³, to within about 0.05 from the k-points and how they are summed.", "In meV per magnetic atom, the energy along b less that along [0.62 0 1] is made of +0.062 from spin–orbit coupling in second variation with smearing, +0.003 from removing the smearing and −0.002 from the dipolar fields between the atoms (without a sample's shape). Half the change in each element's spin–orbit energy is Co −0.001, Rh −0.017, Pt +0.076. That splits what two elements cause together equally between them, and would add up to the first part if second order were exact.", "Orbital moments are means over a site's atoms, projected on orthogonalised (Löwdin) atomic orbitals, in second variation, and positive where parallel to the atom's spin.", "The dipolar part is summed over the spin density of the run without spin–orbit coupling. It leaves out each atom's field on itself, taking an atom to be all the points that lie nearest to it.", "In its projected form, r²SCAN sees the spin density only along the direction that is being tested, so a tilt of the spins away from that direction has no exchange field. Symmetry lets the spins cant when they lie along some of these directions. The projected form leaves out the energy of that canting, which can exceed the whole anisotropy, and reverse its sign.", "The finest k-mesh has 9,072 points. The directions' energies are summed on it by tetrahedra, which have no smearing but converge more slowly with the k-mesh. The density, the spin and orbital moments and the elements' shares have a Gaussian smearing of 0.1 eV. The PAW data and the cutoff, of 627 eV, are the defaults of the DFT code."]}, "run_times": {"this_property": ["r²SCAN single point (11 atoms, 336 k-points, spin-polarised): 44 s on 8 vCPUs (Intel Xeon).", "NumPy and SciPy, dipolar sum over the spin density: 4 s on 8 vCPUs (Intel Xeon).", "r²SCAN single point with force-theorem magnetic anisotropy, continued from the converged state, 2 runs (11 atoms, 336 k-points, spin-polarised): 7.3 min (2,688-point k-mesh for the non-self-consistent bands) and 19 min (9,072-point k-mesh for the non-self-consistent bands) on 8 vCPUs (Intel Xeon).", "Together these used 3.7 vCPU-hours."]}}